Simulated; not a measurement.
{"formula": "Cu2HgO4", "space_group": "I4_1/a", "property": "point defect", "of": {"defect": "O vacancy"}, "method": {"name": "HSE06 supercell at one k-point, with the atoms held where r²SCAN left them after a search in PBEsol, and corrected for its size", "program": "VASP 6.6.1, with our DFT code for the band gap and the permittivities, and pydefect 0.10.1 for the correction", "known_error": "Seven anion vacancies' levels were 0.5 eV from measured ones on average."}, "caution": "Some of these results are doubtful; see the notes after them.", "structure": {"origin_choice": 2, "cell": {"a": 5.762, "c": 9.348}, "sites": [["Cu", "8c", 0, 0, 0], ["Hg", "4b", 0, 0.25, 0.625], ["O", "16f", 0.1367, 0.0211, 0.824]], "relaxed_in": "r²SCAN", "starting_structure": "a calculated one, made by putting other elements into a structure from the Materials Project or the Crystallography Open Database and relaxing it with the learned potential PET-OMat"}, "values": {"host_band_gap_eV": 1.61, "stable_charges": [1, 0], "further_charges_may_be_stable": true, "transition_levels": [{"charges": "+1/0", "above_valence_band_eV": null, "below_conduction_band_eV": null}]}, "ground_state": {"method": "r²SCAN", "program": "our DFT code", "energy_above_hull_meV_per_atom": 0, "magnetic_order": "none"}, "notes_on_the_results": {"notes": ["Charges from +2 to 0 were calculated, in a supercell of 84 atoms whose images lie 10.2 Å apart. There, at one mean-value k-point, away from Γ, VASP relaxed seven defect structures with PBEsol, and then, with r²SCAN, the best at each charge that the defect held. A relaxation stops, often at its first step in the second functional, once it is predicted to gain under 4 meV more in the first or 8 meV in the second, and that gain is counted. One that runs out of steps may have up to 50 meV left. The size correction (after Kumagai and Oba) uses a static permittivity of 14.0 to 18.8 by axis, from our DFT code's perturbation theory with r²SCAN. That functional gives this crystal a direct gap of only 0.51 eV, so the permittivity is a rough one, from a coarse k-mesh that avoids the points of high symmetry.", "VASP then ran HSE06 on three of the defect's structures and on the perfect cell, with the atoms held. Those are the states that were stable in r²SCAN or might become so, and the hybrid hasn't tested any other charge. The valence-band top is the perfect cell's highest level, moved by r²SCAN's step from its k-point to the true top, and the gap of 1.6 eV is HSE06's by our DFT code. These values leave out spin–orbit coupling, which narrows the ground state's gap by 0.02 eV.", "As the Fermi level rises through the gap, the defect's charge goes from +1 to 0. (+1/0) isn't settled: at a charge of 0, a further electron may well be held like the one before it, but this method can't show by how much. It isn't known whether the defect can turn negative.", "Counting from the valence-band top, the study from r²SCAN's energies, in the same gap, has (+2/+1) at 0.51 eV; (+1/0) at 1.45 eV.", "At a charge of +1, with one unpaired electron and 66% of the atoms' spin on one Cu, its 2 nearest Cu (at first 1.83 Å away) move about 0.05 Å outwards.", "These further numbers aren't settled. By HSE06's own states, at +2, +1 and 0, (+1/0) lies 0.18 eV inside the conduction band.", "The remaining notes are on the crystal's structure and ground state.", "Learned potentials relaxed some other structures of this formula and put them higher, and DFT didn't calculate them, so one may still be lower.", "In r²SCAN, a gap as narrow as this crystal's is often half the real one, or less."]}, "run_times": {"this_property": ["Our DFT code, r²SCAN single point (14 atoms, 4×4×4 k-mesh): 6 s on 4 vCPUs (Intel Xeon).", "Our DFT code, HSE06 single point with band energies (14 atoms, 5×5×5 k-mesh, bands at 1 k-point): 1.8 min on 16 vCPUs (Intel Xeon).", "Our DFT code, r²SCAN single point with band energies (14 atoms, 5×5×5 k-mesh, bands at 4 k-points): 6 s on 4 vCPUs (Intel Xeon).", "Our DFT code, r²SCAN DFPT permittivity and Born charges with their ground state (14 atoms, 4×4×4 k-mesh): 4.7 min on 16 vCPUs (Intel Xeon).", "Our DFT code, r²SCAN DFPT Γ-point phonons with their ground state (14 atoms, 4×4×4 k-mesh): 16 min on 16 vCPUs (Intel Xeon).", "pydefect, finite-size charge corrections, 8 runs: 2 to 4 s each on 4 vCPUs, summing to 20 s.", "Its runs, timed or not, include those on the perfect crystal, and the semilocal search for the defect's structures."]}}